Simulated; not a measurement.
{"formula": "C14H12O2", "space_group": "P-1", "property": "relaxed structure and formation energy", "method": {"name": "r²SCAN+rVV10", "program": "dft", "known_error": "On molecular and organic crystals with hydrogen in our tests, none with a Hubbard U, it put 14 formation energies 0.1 eV per atom below their measured enthalpies, and made volumes 5% too small, on average. Its competing phases and elements may have used any of our builds. Put on one zero, their energies agreed within 0.13 meV per atom in nine of ten, but about one magnetic run in fifty ended in another state."}, "notes": ["The hull is built from a list of measured and predicted phases of these elements, in the same method. Most of those were relaxed by a learned potential and then loosely by DFT, which in a few left the potential's cell as it was.", "The formation energy leaves out zero-point energy, which matters with so much hydrogen.", "The cohesive energy is relative to free atoms, and not to free molecules.", "An organic compound can lie far above the hull and still keep, since its bonds change only over high barriers.", "The groups are judged by their atoms' distances, and leave out bonds to metals.", "A label such as C1 counts that element's sites, in the structure's order.", "The formation energy is relative to graphite, H₂ molecules and O₂ molecules.", "Our list of phases has no other structure of this formula, so none was compared.", "In a crystal of molecules, the gap in r²SCAN+rVV10 was typically 35 to 45% narrower than by G₀W₀ in our tests."], "structure": {"cell": {"a": 4.877, "b": 9.436, "c": 11.6, "alpha": 66.46, "beta": 88.44, "gamma": 82.14}, "sites": [["C", "2i", 0.0049, 0.1672, 0.1811], ["C", "2i", 0.0183, 0.0742, 0.6211], ["C", "2i", 0.0523, 0.679, 0.2345], ["C", "2i", 0.0961, 0.6781, 0.8937], ["C", "2i", 0.0944, 0.8414, 0.1489], ["C", "2i", 0.1228, 0.9106, 0.705], ["C", "2i", 0.1542, 0.6059, 0.3523], ["C", "2i", 0.2422, 0.0864, 0.1374], ["C", "2i", 0.2592, 0.8586, 0.3484], ["C", "2i", 0.2943, 0.9115, 0.2058], ["C", "2i", 0.3153, 0.6818, 0.4144], ["C", "2i", 0.3183, 0.5999, 0.8561], ["C", "2i", 0.3486, 0.8315, 0.6688], ["C", "2i", 0.4453, 0.6773, 0.7434], ["H", "2i", -0.0022, 0.6225, 0.9823], ["H", "2i", 0.0694, 0.3805, 0.8046], ["H", "2i", 0.1064, 0.0837, 0.8771], ["H", "2i", 0.1197, 0.4862, 0.4072], ["H", "2i", 0.1797, 0.8423, 0.0605], ["H", "2i", 0.2625, 0.6456, 0.5133], ["H", "2i", 0.3946, 0.4788, 0.9141], ["H", "2i", 0.4109, 0.909, 0.3835], ["H", "2i", 0.3804, 0.3831, 0.2861], ["H", "2i", 0.4468, 0.8905, 0.5809], ["H", "2i", 0.5059, 0.8712, 0.1886], ["H", "2i", 0.4618, 0.3553, 0.5867], ["O", "2i", 0.1473, 0.1472, 0.5295], ["O", "2i", 0.376, 0.1578, 0.0474]], "relaxed_in": "r²SCAN+rVV10", "before_relaxation": {"source": "a measured one from the Crystallography Open Database", "space_group": "P-1", "cell": {"a": 5.071, "b": 9.609, "c": 11.926, "alpha": 66.35, "beta": 86.08, "gamma": 80.94}, "sites": [["C", "2i", 0.0016, 0.1662, 0.1824], ["C", "2i", 0.0275, 0.0706, 0.6258], ["C", "2i", 0.0673, 0.681, 0.2379], ["C", "2i", 0.094, 0.6817, 0.8905], ["C", "2i", 0.0954, 0.8426, 0.1541], ["C", "2i", 0.1246, 0.9085, 0.7068], ["C", "2i", 0.1602, 0.6132, 0.3504], ["C", "2i", 0.2337, 0.0853, 0.1384], ["C", "2i", 0.2451, 0.8637, 0.3439], ["C", "2i", 0.2823, 0.9131, 0.2053], ["C", "2i", 0.2996, 0.6899, 0.41], ["C", "2i", 0.3113, 0.6054, 0.8523], ["C", "2i", 0.3455, 0.8299, 0.6701], ["C", "2i", 0.4354, 0.6794, 0.7429], ["H", "2i", 0.003, 0.6315, 0.969], ["H", "2i", 0.032, 0.3704, 0.7978], ["H", "2i", 0.088, 0.0923, 0.8659], ["H", "2i", 0.138, 0.508, 0.3996], ["H", "2i", 0.16, 0.8496, 0.0751], ["H", "2i", 0.238, 0.6609, 0.4988], ["H", "2i", 0.365, 0.501, 0.9045], ["H", "2i", 0.37, 0.9081, 0.3733], ["H", "2i", 0.419, 0.3708, 0.2869], ["H", "2i", 0.436, 0.8845, 0.5941], ["H", "2i", 0.465, 0.8805, 0.1836], ["H", "2i", 0.498, 0.3436, 0.5909], ["O", "2i", 0.1572, 0.1414, 0.5384], ["O", "2i", 0.3673, 0.1538, 0.0515]]}}, "values": {"formation_energy_eV_per_atom": -0.129, "energy_above_hull_meV_per_atom": 191, "cohesive_energy_eV_per_atom": 5.19, "band_gap_eV": 2.63, "gap_is_direct": false, "least_direct_gap_eV": 2.64, "density_g_per_cm3": 1.45, "volume_Å3_per_atom": 8.65, "magnetic_order": "none", "covalent_groups_of_non_metals_per_formula_unit": {"C14H12O2": 1}, "dimensions_of_bonding": 0, "is_polar": false, "nearest_neighbours_Å": {"C–H": 1.08, "C–O": 1.22, "C–C": 1.33}, "neighbours": {"C1 and C6": "3 C at 1.39 to 1.49 Å", "C2 and C8": "1 O at 1.22 Å and 2 C at 1.48 to 1.51 Å", "C3 and C7": "1 H at 1.09 Å and 2 C (1 at 1.33 and 1 at 1.50 Å) (C–C–C 123 to 124°)", "C4, C12, C13 and C14": "1 H at 1.08 to 1.09 Å and 2 C at 1.38 to 1.39 Å (C–C–C 120 to 121°)", "C5 and C11": "2 H at 1.09 to 1.10 Å (105 to 106° apart) and 2 C at 1.50 to 1.54 Å (C–C–C 111 to 113°)", "C9 and C10": "1 H at 1.09 to 1.10 Å and 3 C at 1.51 to 1.54 Å", "H1, H2, H3, H4, H5, H6, H7, H8, H9, H10, H11 and H12": "1 C at 1.08 to 1.10 Å", "O1 and O2": "1 C at 1.22 Å"}, "lowest_mixture_of_other_formulas": [{"formula": "C", "share_of_atoms": 0.429}, {"formula": "CH4", "space_group": "I-43m", "share_of_atoms": 0.357, "formation_energy_eV_per_atom": -0.258, "structure_is_from": "the Materials Project"}, {"formula": "H2O", "space_group": "R-3", "share_of_atoms": 0.214, "formation_energy_eV_per_atom": -1.067, "structure_is_from": "the Materials Project"}], "energy_above_that_mixture_meV_per_atom": 191}, "measured": ["Measured at 296 K: a = 5.071 Å, b = 9.609 Å, c = 11.926 Å, α = 66.35°, β = 86.08° and γ = 80.94° (Acta Crystallographica E, 2005; COD 2205365). The relaxed volume is 7.8% smaller. In the measured cell, the relaxed fractional coordinates put every atom but H within 0.11 Å of its measured place, and every H within 0.26 Å. A measured place of H is often rough, above all where it was found with X-rays, which hardly see H and put it too near the atom that it is bonded to."], "notes_on_the_results": {"notes": ["DFT reaches this structure both by itself and after a learned potential has taken the relaxation's first steps. No distortion of lower symmetry was looked for, except any that an order of spins or orbitals brings, so the crystal may be unstable against one.", "Its volume ends 8% smaller than in the measured structure from which it began. The calculation leaves out thermal and zero-point expansion.", "The strongest bonds, judged by their lengths, form separate C₁₄H₁₂O₂ groups, and the shortest contact between those is H–H at 2.05 Å. Between atoms other than H it is C–O at 3.24 Å.", "No moments survive from a start with parallel spins.", "The band gap is indirect, from the zone-boundary point k = (0.5, 0.5, 0) to the zone-boundary point k = (0.5, 0.5, 0.5). At their nearest, the two edges' k-points lie 0.30 Å⁻¹ apart. The least direct gap lies at the zone-boundary point k = (0.5, 0.5, 0.5). Here k is in the reciprocal axes of the conventional cell."]}, "run_times": {"relaxation_and_ground_state": ["The learned potential PET-MAD, first guess at the structure, which DFT may not use (56 atoms): 23 s on 4 vCPUs (Intel Xeon).", "r²SCAN+rVV10 single point, 2 runs (56 atoms, 24 k-points, spin-polarised): 17 to 20 s each on 16 vCPUs (Intel Xeon).", "r²SCAN+rVV10 relaxation, 4 runs (56 atoms): from 9 s (24 k-points, 2 steps) to 30 s (24 k-points, 12 steps) on 16 vCPUs (Intel Xeon), summing to 86 s.", "r²SCAN+rVV10 single point with band energies, 3 runs (56 atoms, 24 k-points): from 12 s (bands at 82 k-points) to 23 s (bands at 45 k-points) on 16 vCPUs, summing to 47 s.", "Together these used 47 vCPU-minutes."]}}